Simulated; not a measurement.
{"formula": "MnTiO3", "space_group": "Pnma", "property": "refractive index and optical absorption", "method": {"name": "r²SCAN+U by independent particles, moved to HSE06's gap, without excitons, local fields, phonons or spin–orbit coupling", "program": "dft", "known_error": "We have no test on magnets, and in our tests on 54 other crystals with direct gaps over 1.2 eV, it missed the refractive index measured below the gap by 3% on average."}, "notes": ["In a magnet one shift for all transitions is crude, and those within an ion's own shell, which colour many such crystals, are missing.", "The onsets share the error of HSE06's gap. In our tests on 44 magnetic insulators of 3d metals, HSE06 missed the measured gap, mostly an edge of absorption, by 0.7 eV on average, and was usually too wide.", "Coordinates of k are in the reciprocal axes of the conventional cell.", "The remaining notes are on the crystal's structure and ground state.", "A real form can lie above another if it is made at high pressure or temperature. DFT can also misrank two forms, as r²SCAN puts rutile above anatase, and hcp Co above bcc.", "In our tests on oxides of divalent Mn or Ni, the gap in r²SCAN with a U was mostly too narrow, by up to 1.8 eV.", "r²SCAN+U can choose the wrong magnetic order, or give one to a crystal that really has none."], "caution": "The crystal's structure or ground state is in some doubt; see the notes after the results.", "structure": {"cell": {"a": 5.35, "b": 7.494, "c": 5.158}, "sites": [["Mn", "4c", 0.0527, 0.25, 0.4874], ["Ti", "4a", 0, 0, 0], ["O", "4c", 0.4545, 0.25, 0.6146], ["O", "8d", 0.1946, 0.5602, 0.6904]], "relaxed_in": "r²SCAN+U (U = 1.7 eV on Mn and 1.4 eV on Ti)", "starting_structure": "a calculated one from the Materials Project"}, "values": {"refractive_index_at_long_wavelengths": 2.37, "electronic_permittivity": 5.6, "refractive_index_at_589_nm": 2.51, "refractive_index_at_589_nm_by_polarisation": {"along a": 2.54, "along b": 2.48, "along c": 2.5}, "birefringence_at_long_wavelengths": 0.042, "birefringence_at_589_nm": 0.055, "abbe_number": 11, "onset_of_direct_absorption_at_1_per_μm_eV": 3.0, "onset_above_band_gap_eV": 0.11, "onset_of_direct_absorption_at_10_per_μm_eV": 3.23, "direct_absorption_at_589_nm_per_μm": 0, "efficiency_of_an_ideal_solar_cell_0.5_μm_thick_by_direct_absorption_percent": 4.5}, "measured": ["Measured on MnTiO3 (pyrophanite): refractive index 2.48 (at 589 nm, anisotropic crystal).", "Measured on MnTiO3 (pyrophanite, R-3): refractive index 2.481 (single crystal, at 589 nm, in the basal plane, relative to air).", "Measured on MnTiO3 (pyrophanite, R-3): refractive index 2.21 (single crystal, at 589 nm, along c, relative to air).", "Measured on MnTiO3 (pyrophanite): refractive index 2.48 (at 589 nm, single listed index).", "Measured on MnTiO3 (pyrophanite, R-3): refractive index 2.481 (at 589 nm, in the basal plane).", "Measured on MnTiO3 (R-3): refractive index 2.21 (at 589 nm, along c).", "Measured on MnTiO3 (pyrophanite, R-3): refractive index 2.481 (single crystal, at 589 nm, in the basal plane, natural mineral).", "Measured on MnTiO3 (pyrophanite, R-3): refractive index 2.21 (single crystal, at 589 nm, along c, natural mineral).", "Measured on MnTiO3 (pyrophanite, R-3): size of the birefringence 0.27 (at 589 nm)."], "ground_state": {"method": "r²SCAN+U", "program": "dft", "energy_above_hull_meV_per_atom": 51, "magnetic_order": "antiferromagnetic"}, "notes_on_the_results": {"notes": ["Every transition is moved up by 0.87 eV, which makes the least direct gap 2.97 eV, as in HSE06. The band gap in HSE06 is 2.89 eV, and without phonons nothing is absorbed between the two.", "The transition across r²SCAN+U's least direct gap, at the zone-boundary point k = (0.5, 0, 0.5), is weak: its Kane energy 2|p|²/m is 0.41 eV, as a mean over polarisations (0.61 along a, 0.00 along b and 0.61 along c). The first transition at that point whose mean Kane energy is 1 eV or more lies 1.42 eV higher.", "The polarisations' onsets lie close together: their spread, from where one reaches 1 per μm to where all do, is 0.04 eV.", "Up to 10 eV, the mean ε₂, smoothed, has peaks of 5.5 at 5.8 eV and 6.0 at 7.8 eV.", "Sunlight (AM1.5G) offers 2.5 mA/cm² above the band gap of 2.89 eV, of which a film 500 nm thick on a mirror, with no reflection at its front, absorbs 1.9 by direct transitions. With only the radiative loss of a perfect absorber with that gap, a film's efficiency would be 4.5%.", "The remaining notes are on the crystal's structure and ground state.", "The crystal lies 51 meV per atom above another structure of this formula, a measured one (COD 9007384) in space group R-3."]}, "run_times": {"this_property": ["HSE06 single point with band energies (20 atoms, 32 k-points, bands at 2 k-points, spin-polarised): 91 s on 16 vCPUs (Intel Xeon).", "r²SCAN+U single point with independent-particle optics, 2 runs (20 atoms, 200 k-points, spin-polarised): 57 s (1 k-point for the optics, 67 empty bands) and 16 min (90 empty bands) on 16 vCPUs (AMD EPYC).", "Together these used 5.0 vCPU-hours."]}}